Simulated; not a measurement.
{"formula": "CaZnF4", "space_group": "I4_1/a", "property": "surface energy and band edges", "of": {"face": "(1 0 1)", "termination": "F, with Ca at 0.09 Å beneath it as cut"}, "method": {"name": "r²SCAN on a slab, with HSE06 for the band edges that are marked so", "program": "dft", "known_error": "In our tests on ten faces, ionisation energies were on average 0.4 eV off in HSE06 and 0.8 in r²SCAN, and up to 1.1 and 1.7 too low (MgO), and seven faces' affinities 0.3 and 0.4 eV off on average, and up to 0.9 and 1.2; the surface energy is untested."}, "notes": ["The band edges are the crystal's own, and leave out the face's states in the gap.", "The cut breaks 18.7 Ca–F (2.32 to 2.37 Å) bonds per nm², for the two new faces together.", "The slab is bare and stoichiometric. A learned potential (PET-OMat) chose its cut and starting positions, from which r²SCAN relaxed it, with its middle held. A reconstruction may have been missed.", "The remaining notes are on the crystal's structure and ground state.", "The gap of a halide in r²SCAN is typically 25 to 35% too narrow, by our tests."], "caution": "Some of these results are doubtful; see the notes after them.", "values": {"surface_energy_J_per_m2": 0.75, "ionisation_energy_eV": 7.31, "electron_affinity_eV": 1.26, "ionisation_energy_hse06_eV": 8.54, "electron_affinity_hse06_eV": 0.79, "gap_at_face_eV": 5.85, "filled_surface_states_above_valence_top_eV": 0.21, "tensile_surface_stress_averaged_over_directions_N_per_m": 1.0, "outer_atoms_move_out_from_slab_middle_A": {"F": 0.12}}, "structure": {"origin_choice": 2, "cell": {"a": 5.256, "c": 10.988}, "sites": [["Ca", "4a", 0, 0.25, 0.125], ["Zn", "4b", 0, 0.25, 0.625], ["F", "16f", 0.1795, 0.0095, 0.2857]], "relaxed_in": "r²SCAN", "starting_structure": "a measured one from the Crystallography Open Database", "slab": {"atoms": 60, "thickness_A": 23.7, "surface_cell": {"a": 5.26, "b": 6.63, "gamma": 113.3}}}, "ground_state": {"method": "r²SCAN", "program": "dft", "energy_above_hull_meV_per_atom": 13, "magnetic_order": "none"}, "notes_on_the_results": {"notes": ["The gap is wider than any in our tests, so the band edges may be off by more than in those.", "Another cut of this face, which the learned potential puts about as low or lower, wasn't calculated to the end or failed a check.", "The remaining notes are on the crystal's structure and ground state.", "Learned potentials relaxed some other structures of this formula and put them higher, and DFT didn't calculate them, so one may still be lower."]}, "run_times": {"this_property": ["The learned potential PET-OMat, first guess at the structure, which DFT may not use (12 atoms): 9 s on 4 vCPUs (AMD EPYC).", "The learned potential PET-OMat, screening and relaxations of candidate slabs, 3 runs (at most 128 atoms): from 78 s (1 face) to 7.5 min (13 faces) on 16 vCPUs, summing to 10 min.", "r²SCAN relaxation in a fixed cell, 7 runs (cell with vacuum): from 12 s (24 atoms, 16 k-points, 5 steps) to 34 s (60 atoms, 12 k-points, 7 steps) on 16 vCPUs (AMD EPYC), summing to 2.7 min.", "r²SCAN single point, 7 runs: from 9 s (12 atoms, 80 k-points) to 29 s (48 atoms, 4 k-points, cell with vacuum) on 4 vCPUs (AMD EPYC), summing to 1.9 min.", "r²SCAN single point, 6 runs (cell with vacuum): from 8 s (36 atoms, 16 k-points) to 28 s (60 atoms, 16 k-points) on 16 vCPUs (AMD EPYC), summing to 1.8 min.", "r²SCAN single point with band energies, 3 runs (cell with vacuum): from 38 s (36 atoms, 16 k-points, bands at 38 k-points) to 80 s (72 atoms, 12 k-points, bands at 20 k-points) on 16 vCPUs (AMD EPYC), summing to 3.0 min.", "r²SCAN single point with band energies, 2 runs (12 atoms, bands at 1 k-point): 6 s (4×4×4 k-mesh) and 7 s (32 k-points) on 4 vCPUs (AMD EPYC).", "HSE06 single point (12 atoms, 32 k-points): 8 s on 16 vCPUs (AMD EPYC).", "HSE06 single point, 3 runs (cell with vacuum): from 1.7 min (24 atoms, 9 k-points) to 13 min (48 atoms, 4 k-points) on 16 vCPUs (AMD EPYC), summing to 20 min.", "Together these used 10 vCPU-hours.", "These runs were for 4 cuts of its faces together."]}}